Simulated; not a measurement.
{"formula": "Fe2NiSi", "space_group": "F-43m", "property": "band gap", "method": {"name": "HSE06, without phonons or spin–orbit coupling", "program": "dft"}, "notes": ["HSE06 exaggerates a metal's splitting of the spins, and can make a half-metal of one that really has no such gap, or no moments.", "The remaining notes are on the crystal's structure and ground state.", "r²SCAN puts the magnetic metals Cr, Fe and Co too low in energy beside many of their compounds, so one that has been made can seem unstable, most of all where that element is among its competing phases.", "r²SCAN can give a metal moments that are too large, or that the real one lacks, and can choose the wrong order."], "caution": "Some of these results are doubtful; see the notes after them.", "values": {"band_gap_eV": 0.0, "gap_of_one_spin_eV": 1.1}, "structure": {"cell": {"a": 5.624}, "sites": [["Fe", "4a", 0, 0, 0], ["Fe", "4c", 0.25, 0.25, 0.25], ["Ni", "4b", 0.5, 0.5, 0.5], ["Si", "4d", 0.75, 0.75, 0.75]], "relaxed_in": "r²SCAN", "starting_structure": "a calculated one from the Materials Cloud three-dimensional crystals database, as copied in the data set Massive Atomic Diversity"}, "ground_state": {"method": "r²SCAN", "program": "dft", "energy_above_hull_meV_per_atom": 13, "band_gap_eV": 0.0, "magnetic_order": "ferromagnetic"}, "notes_on_the_results": {"notes": ["It is a half-metal in HSE06: the minority spin has a gap of 1.10 eV, with the Fermi level about 0.7 eV above the gap's lower edge.", "In r²SCAN it isn't a half-metal."], "on_the_method": {"known_error": "In our tests HSE06 and r²SCAN disagreed on which magnets are half-metals, as on Co₂MnSi and Co₂FeSi, and we have no test of one spin's gap against measurement."}}, "run_times": {"this_property": ["HSE06 single point with band energies (4 atoms, 7×7×7 k-mesh, bands at 8 k-points, spin-polarised): 74 s on 16 vCPUs (Intel Xeon).", "HSE06 single point (4 atoms, 7×7×7 k-mesh, spin-polarised): 17 s on 16 vCPUs (AMD EPYC).", "Together these used 24 vCPU-minutes."]}}